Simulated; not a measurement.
{"formula": "Pb2As2O5", "space_group": "P2_1/c", "property": "orbital make-up of the electronic states", "method": {"name": "r²SCAN, with Löwdin's projections of the states", "program": "our DFT code", "known_error": "In our tests on 61 crystals, our DFT code and VASP agreed within 0.05 eV on a centre and 1 point on a share nine times in ten, but another choice of orbitals often changes a share by 10 to 60% of itself, and typically moves a centre by 0.1 eV, or by 0.3 for an early metal's d and 0.7 for a metal's p."}, "notes": ["Our DFT code projects the states on free atoms' orbitals, made orthogonal by Löwdin's method, and our own script averages over energy, so counts and shares are approximate.", "A shell's centre is the mean energy of the middle 80% of its filled states, over all its element's atoms, and its marks are the means around their 10% and 90% points. Its count includes its share of the bonds, so a formally empty shell has one too.", "What a shell has below the lowest energy that is counted, as in the 2s bands of N, O and F, is left out, so its count can be short.", "Energies are from the valence-band top, and states are counted down to −12 eV, or −17 for Pb 6s and As 4s. A shell may have gaps between its marks, so its centre is a mean and needn't be a level. Weight in a distant band can pull a mark far out, and the centre too.", "The shares of the highest filled and the lowest empty state are means over any states that are degenerate with them. Those within 0.3 eV can differ, since a flatter band nearby can outweigh that state.", "The rest of the states lies in shells that aren't named, such as most elements' outer s, or in no orbital, as between the atoms.", "These states are calculated without spin–orbit coupling, which would split Pb 6p.", "The remaining notes are on the crystal's structure and ground state.", "The gap in r²SCAN is typically 20 to 30% too narrow, by our tests.", "With spin–orbit coupling a gap in r²SCAN is usually too narrow, so it needn't be nearer the real one than the gap without."], "caution": "The crystal's structure or ground state is in some doubt; see the notes after the results.", "structure": {"cell": {"a": 8.614, "b": 5.729, "c": 13.716, "beta": 109.21}, "sites": [["Pb", "4e", 0.1424, 0.1583, 0.1192], ["Pb", "4e", 0.3476, 0.6591, 0.2979], ["As", "4e", 0.1164, 0.127, 0.3699], ["As", "4e", 0.3858, 0.6296, 0.0638], ["O", "4e", 0.0707, 0.0002, 0.6989], ["O", "4e", 0.1802, 0.61, 0.9665], ["O", "4e", 0.2364, 0.0466, 0.2922], ["O", "4e", 0.3452, 0.6658, 0.647], ["O", "4e", 0.379, 0.1201, 0.6384]], "relaxed_in": "r²SCAN", "starting_structure": "a measured one from the Crystallography Open Database"}, "values": {"filled_shells": {"Pb 6s": {"electrons_per_atom": 1.8, "centre_eV": -5.74, "lower_mark_eV": -8.1, "upper_mark_eV": -1.0}, "Pb 6p": {"electrons_per_atom": 1.0, "centre_eV": -3.07, "lower_mark_eV": -5.9, "upper_mark_eV": -0.8}, "As 4s": {"electrons_per_atom": 1.3, "centre_eV": -7.3, "lower_mark_eV": -10.3, "upper_mark_eV": -0.6}, "As 4p": {"electrons_per_atom": 1.8, "centre_eV": -3.85, "lower_mark_eV": -6.4, "upper_mark_eV": -0.7}, "O 2p": {"electrons_per_atom": 4.9, "centre_eV": -3.12, "lower_mark_eV": -7.0, "upper_mark_eV": -1.0}}, "shares_within_0.3_eV_of_the_valence_band_top_percent": {"O 2p": 54, "As 4p": 16, "As 4s": 15, "Pb 6s": 8, "Pb 6p": 5, "the rest": 2}, "shares_within_0.3_eV_of_the_conduction_band_bottom_percent": {"Pb 6p": 44, "As 4p": 26, "O 2p": 10, "Pb 6s": 2, "As 4s": 2, "the rest": 15}, "shares_of_the_highest_filled_state_percent": {"O 2p": 54, "As 4s": 16, "As 4p": 13, "Pb 6s": 9, "Pb 6p": 6, "the rest": 2}, "shares_of_the_lowest_empty_state_percent": {"Pb 6p": 37, "As 4p": 30, "O 2p": 12, "As 4s": 2, "Pb 6s": 1, "the rest": 18}}, "ground_state": {"method": "r²SCAN", "program": "our DFT code", "energy_above_hull_meV_per_atom": 0, "magnetic_order": "none"}, "notes_on_the_results": {"notes": ["The remaining notes are on the crystal's structure and ground state.", "The ground state's band edges weren't searched for again with spin–orbit coupling, so its gap with that may be too wide."]}, "run_times": {"this_property": ["Our DFT code, r²SCAN single point with density of states (36 atoms, 45 k-points, 350-point k-mesh for the density of states): 1.8 min on 16 vCPUs (AMD EPYC)."]}}